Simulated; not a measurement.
{"formula": "BaNpO2(PO4)·H2O", "space_group": "P2_1/c", "property": "surface energy and band edges", "of": {"face": "(1 1 0)", "termination": "OH (out of BaO2PH), with H at 0.26 Å, H (out of NpO3H) at 0.89 Å, O at 1.51 Å, OH (out of O2H) at 1.65 Å, O (out of BaO) at 1.78 Å, BaO (out of BaO3H) at 1.96 Å, NpO3 (out of NpO3H) at 2.77 Å, Np at 3.00 Å, P at 3.27 Å, BaOP (out of BaO2PH) at 3.60 Å and O at 3.84 Å beneath it as cut"}, "method": {"name": "r²SCAN on a slab", "program": "dft", "known_error": "We haven't tested such a face's values against measurement."}, "notes": ["The slab was started in the crystal's magnetic order, and no other was tried at the face.", "Its f electrons can settle in other orbitals than the crystal's, which isn't checked directly. In our tests that moved a metal's surface energy by about 0.1 J/m², and made an oxide's far too high.", "The surface stress is rough: in our test on one face of a metal, it went from 0.8 to 1.9 N/m with the mesh and the thickness.", "The moments are sizes, for each element's outermost atoms, however deep those lie. Each is within a sphere whose radius is about 0.4 of its atom's shortest bond, so a change in that bond at the face changes the value by that alone.", "The cut isn't flat, but goes round some atoms.", "The cut breaks 10.9 Ba–O (2.75 to 3.15 Å) and 3.1 Np–O (2.41 to 2.43 Å) bonds per nm², besides 3.1 H–O (1.80 Å) and 1.6 Ba–O (3.44 Å) contacts, for the two new faces together.", "The slab's atoms weren't shaken in DFT, so any distortion that orders the orbitals at the face may have been missed. In our tests with a U on six faces whose ions have a choice of orbitals, shaking lowered two surface energies, by 12 and 23%.", "The slab is bare and stoichiometric. A learned potential (PET-OMat) chose its cut and starting positions, from which r²SCAN relaxed it, with its middle held. A reconstruction may have been missed.", "The remaining notes are on the crystal's structure and ground state.", "A partly filled 5f shell has several states in r²SCAN, and a calculation can end in one that is up to 0.1 eV per atom above the lowest, with another gap and another ranking of the magnetic orders.", "The ground state's moments on neptunium are the spins alone, without the orbital moments that spin–orbit coupling brings. The real moments on neptunium, and their order, may be quite different, or they may vanish.", "r²SCAN puts the filled 5f levels of neptunium too high and the empty ones too low, so the real gap may be much wider than r²SCAN's, as it was by 1.5 to 2 eV in our tests of three dioxides.", "With spin–orbit coupling a gap in r²SCAN is usually too narrow, so it needn't be nearer the real one than the gap without.", "r²SCAN can choose the wrong magnetic order, or give one to a crystal that really has none."], "caution": "Some of these results are doubtful; see the notes after them.", "structure": {"cell": {"a": 6.85, "b": 7.082, "c": 13.221, "beta": 102.56}, "sites": [["Ba", "4e", 0.0718, 0.0576, 0.3537], ["Np", "4e", 0.4724, 0.2303, 0.1788], ["H", "4e", 0.1098, 0.0681, 0.9788], ["H", "4e", 0.1528, 0.5394, 0.3848], ["P", "4e", 0.4166, 0.7149, 0.077], ["O", "4e", 0.0732, 0.0637, 0.904], ["O", "4e", 0.2022, 0.2328, 0.6735], ["O", "4e", 0.2052, 0.6524, 0.0291], ["O", "4e", 0.2497, 0.7041, 0.3048], ["O", "4e", 0.4262, 0.6057, 0.6452], ["O", "4e", 0.4492, 0.2372, 0.5009], ["O", "4e", 0.478, 0.0639, 0.3408]], "relaxed_in": "r²SCAN", "starting_structure": "a calculated one from the Materials Project", "slab": {"atoms": 144, "thickness_A": 14.6, "surface_cell": {"a": 9.85, "b": 13.22, "gamma": 81.3}}}, "values": {"surface_energy_J_per_m2": 0.59, "ionisation_energy_eV": null, "electron_affinity_eV": null, "highest_filled_level_of_the_slab_below_the_vacuum_eV": 4.11, "tensile_surface_stress_averaged_over_directions_N_per_m": 0.6, "outer_atoms_move_out_from_slab_middle_A": {"O": -0.02, "H": 0.7}, "moment_within_spheres_of_topmost_atoms_μB": {"Np": 1.55}, "their_moment_within_spheres_in_the_crystal_μB": {"Np": 1.59}}, "ground_state": {"method": "r²SCAN", "program": "dft", "energy_above_hull_meV_per_atom": 0, "magnetic_order": "antiferromagnetic", "kind_of_order_is_decided_in_this_method": false}, "notes_on_the_results": {"notes": ["Relaxing moves H atoms by up to 3.6 Å, so the values are of a face that has rearranged, and may no longer end as it was cut.", "Relaxed in a learned potential, the crystal itself gains a little by distorting, which may have lowered this surface energy by up to 0.04 J/m².", "A thicker slab gave no result, so no band edges are given, and its other values are from one thin slab alone. A run needed more time or memory than it was given.", "The values leave out spin–orbit coupling, which takes the crystal's gap from 1.83 to 1.67 eV, and can move both band edges.", "The remaining notes are on the crystal's structure and ground state.", "The magnetic order is undecided, since the lowest states are too close to rank with confidence.", "The gap depends on the order: in r²SCAN and on the same k-points, another state, with a net moment of 1.0 μB per formula unit, has a gap that is 0.07 eV narrower.", "The ground state's band edges weren't searched for again with spin–orbit coupling, so its gap with that may be too wide."]}, "run_times": {"this_property": ["The learned potential PET-OMat, first guess at the structure, which DFT may not use (48 atoms): 10 s on 4 vCPUs (AMD EPYC).", "The learned potential PET-OMat, screening and relaxations of candidate slabs, 6 runs: from 9 s (at most 96 atoms) to 20 min (at most 200 atoms, 7 faces) on 16 vCPUs (Intel Xeon), summing to 56 min.", "r²SCAN relaxation in a fixed cell, with its SCF unconverged, 2 runs (96 atoms, spin-polarised, cell with vacuum): 32 min (6 k-points) and 52 min (3 k-points, 2 steps) on 16 vCPUs (Intel Xeon).", "r²SCAN relaxation in a fixed cell, with its SCF unconverged (240 atoms, 4 k-points, spin-polarised, cell with vacuum): 73 min on 32 vCPUs (Intel Xeon).", "r²SCAN relaxation in a fixed cell, 2 runs (96 atoms, spin-polarised, cell with vacuum): 78 min (3 k-points, 8 steps) and 3.9 h (6 k-points, 23 steps) on 32 vCPUs (Intel Xeon).", "r²SCAN relaxation in a fixed cell, 3 runs (144 atoms, spin-polarised, cell with vacuum): from 1.8 h (6 k-points, 7 steps) to 3.7 h (4 k-points, 27 steps) on 16 vCPUs (Intel Xeon), summing to 9.3 h.", "r²SCAN single point, with its SCF unconverged (96 atoms, 6 k-points, spin-polarised, cell with vacuum): 27 min on 16 vCPUs (Intel Xeon).", "r²SCAN single point (96 atoms, 6 k-points, spin-polarised, cell with vacuum): 33 min on 32 vCPUs (Intel Xeon).", "r²SCAN single point, 8 runs (spin-polarised): from 1.8 min (48 atoms, 24 k-points) to 2.4 h (144 atoms, 6 k-points, cell with vacuum) on 16 vCPUs, summing to 6.0 h.", "r²SCAN single point with band energies, 3 runs (spin-polarised): from 50 s (48 atoms, 12 k-points, bands at 1 k-point) to 2.3 h (144 atoms, 6 k-points, bands at 17 k-points, cell with vacuum) on 16 vCPUs (Intel Xeon), summing to 4.3 h.", "HSE06 single point with band energies, 2 runs (48 atoms, 12 k-points, bands at 3 k-points, spin-polarised): 20 to 23 min each on 32 vCPUs (Intel Xeon).", "PBEsol+U single point, 2 runs (48 atoms, 4 k-points, spin-polarised): 45 s to 1.7 min each on 4 vCPUs (AMD EPYC).", "PBEsol+U search for the lowest filling of the orbitals (48 atoms, 4 k-points, spin-polarised, light settings): 2.5 min on 4 vCPUs (AMD EPYC).", "HSE06 single point (96 atoms, 2 k-points, spin-polarised, cell with vacuum): 3.1 h on 32 vCPUs (Intel Xeon).", "r²SCAN relaxation in a fixed cell, out of memory (240 atoms, 4 k-points, spin-polarised, cell with vacuum): 9 s on 32 vCPUs (Intel Xeon).", "r²SCAN relaxation in a fixed cell, unfinished (240 atoms, 4 k-points, spin-polarised, cell with vacuum): 8.3 h on 32 vCPUs (Intel Xeon).", "Together these used 969 vCPU-hours.", "These runs were for 3 cuts of its faces together."]}}